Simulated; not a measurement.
{"formula": "Ba2CrMoO6", "space_group": "I4/mmm", "property": "electronic permittivity and Born charges", "method": {"name": "HSE06 perturbation theory, with the ions held, on the structure from r²SCAN+U (U = 1 eV on Cr and 2.7 eV on Mo), in its magnetic order", "program": "dft", "known_error": "In our tests of HSE06 on 15 magnetic insulators, beside four in which it gave no value or didn't finish, the electronic permittivity was typically 6% from the measured one, and no crystal's mean error was much over 10%, except in two compounds of Eu, whose values were 20 and 51% too high, but no tested crystal had a moment on a 4d or 5d metal."}, "notes": ["The indices and the reflectance, at normal incidence, hold well below the gap and above the vibrations, and the polarisability is by Clausius and Mossotti's relation. A single permittivity is a mean over directions, and the single index and the reflectance follow from the mean electronic permittivity. The principal indices are listed lowest first, and the birefringence is their spread.", "Tensors have x along a and y in the plane of a and b, and a Born tensor is that of the atom at its site's listed position, with a row for each direction of the field. An element's sites are numbered in the structure's order.", "The structure's stability wasn't tested in HSE06.", "The remaining notes are on the crystal's structure and ground state.", "The gap in r²SCAN+U may be too narrow, but a U on Mo or W can also open a gap in a crystal that is really a metal.", "r²SCAN+U can choose the wrong magnetic order, or give one to a crystal that really has none."], "caution": "Some of these results are doubtful; see the notes after them.", "values": {"electronic_permittivity": 5.45, "refractive_index": 2.33, "principal_refractive_indices": [2.325, 2.325, 2.353], "birefringence": 0.027, "reflectance_below_the_gap": 0.16, "electronic_polarisability_Å3_per_formula_unit": 18.4, "electronic_permittivity_tensor": [[5.41, 0, 0], [0, 5.41, 0], [0, 0, 5.53]], "born_charges_e": [{"site": "Ba", "mean": 2.81, "tensor": [[2.76, 0, 0], [0, 2.76, 0], [0, 0, 2.89]]}, {"site": "Cr", "mean": 4.43, "tensor": [[4.58, 0, 0], [0, 4.58, 0], [0, 0, 4.11]]}, {"site": "Mo", "mean": 7.09, "tensor": [[6.72, 0, 0], [0, 6.72, 0], [0, 0, 7.83]]}, {"site": "O1", "mean": -2.86, "tensor": [[-1.76, 0, 0], [0, -1.76, 0], [0, 0, -5.08]]}, {"site": "O2", "mean": -2.85, "tensor": [[-3.33, -1.55, 0], [-1.55, -3.33, 0], [0, 0, -1.89]]}]}, "structure": {"cell": {"a": 5.722, "c": 7.873}, "sites": [["Ba", "4d", 0, 0.5, 0.25], ["Cr", "2a", 0, 0, 0], ["Mo", "2b", 0, 0, 0.5], ["O", "4e", 0, 0, 0.2566], ["O", "8h", 0.2494, 0.2494, 0]], "relaxed_in": "r²SCAN+U (U = 1 eV on Cr and 2.7 eV on Mo)", "starting_structure": "a calculated one from the Materials Project"}, "ground_state": {"method": "r²SCAN+U", "program": "dft", "energy_above_hull_meV_per_atom": 14, "magnetic_order": "antiferromagnetic"}, "notes_on_the_results": {"notes": ["Where the gap without exact exchange is narrow or closed, as it is here, HSE06's electronic permittivity can be far off."]}, "run_times": {"this_property": ["HSE06 single point (20 atoms, 36 k-points, spin-polarised): 3.1 min on 16 vCPUs (AMD EPYC).", "HSE06 DFPT permittivity and Born charges with their ground state (20 atoms, 36 k-points, further k-points of its own for the field's response, spin-polarised): 2.9 min on 32 vCPUs (AMD EPYC).", "Together these used 2.4 vCPU-hours."]}}